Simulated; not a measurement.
{"formula": "CaLaAgFeO6", "space_group": "P1", "property": "magnetic ordering temperature, exchange couplings and magnons", "method": {"name": "r²SCAN+U (U = 2.5 eV on Fe) fit to collinear orders' energies, with a classical Monte Carlo", "program": "The DFT code and UppASD 6.0.2", "known_error": "On oxides and fluorides with a U it was mostly too low, and came within a quarter of the measured ordering temperature for 7 of 9 in our first test but only 1 of 11 in a second, where it gave 0.1 to 2 times the measured one, and it was far too high for a ferromagnetic iodide."}, "notes": ["These values belong to the calculated collinear order, which may well not be the real one, and another order would have others.", "The couplings are from the energies of collinear orders, with the relaxed crystal held. 27 runs were made, in cells of up to 40 atoms. The k-meshes have 36 to 80 points.", "The Curie–Weiss temperature is much rougher than an ordering temperature, and can have the wrong sign where couplings compete.", "A coupling's neighbours are the number of such pairs that an atom of its first site has, on average.", "With the same couplings, quantum spins S would have mean-field and Curie–Weiss temperatures (S + 1)/S times as large as these classical ones.", "With a U the couplings and magnons may still be too strong. Classical spins order too low, which can hide that in the temperature.", "An element's sites are numbered as they come in the structure.", "The remaining notes are on the crystal's structure and ground state.", "In our tests on oxides, the gap in r²SCAN with a U missed measured ones by 0.5 eV on average, and was about as often too wide as too narrow.", "r²SCAN+U can choose the wrong magnetic order, or give one to a crystal that really has none."], "caution": "Some of these results are doubtful; see the notes after them.", "values": {"neel_temperature_K": 41, "mean_field_temperature_K": 80, "curie_weiss_temperature_K": -111, "model_keeps_the_order": null, "magnon_bandwidth_meV": null, "mean_spins_with_what_they_induce_μB": {"Fe1": 4.0, "Fe2": 4.0}, "chief_couplings": [{"pair": "Fe1–Fe2", "distance_Å": 5.41, "neighbours": 1, "spins": "opposed", "J_meV": -7.69}, {"pair": "Fe1–Fe2", "distance_Å": 5.41, "neighbours": 2, "spins": "parallel", "J_meV": -5.48}, {"pair": "Fe1–Fe2", "distance_Å": 5.46, "neighbours": 1, "spins": "opposed", "J_meV": -7.87}, {"pair": "Fe1–Fe2", "distance_Å": 5.69, "neighbours": 1, "spins": "parallel", "J_meV": 2.89}, {"pair": "Fe1–Fe2", "distance_Å": 5.69, "neighbours": 1, "spins": "opposed", "J_meV": 0.81}, {"pair": "Fe1–Fe2", "distance_Å": 5.77, "neighbours": 1, "spins": "parallel", "J_meV": 1.72}, {"pair": "Fe1–Fe1", "distance_Å": 5.62, "neighbours": 2, "spins": "opposed", "J_meV": 2.57}, {"pair": "Fe1–Fe1", "distance_Å": 7.62, "neighbours": 2, "spins": "opposed", "J_meV": -2.42}, {"pair": "Fe1–Fe1", "distance_Å": 7.72, "neighbours": 2, "spins": "opposed", "J_meV": -3.91}, {"pair": "Fe2–Fe2", "distance_Å": 5.85, "neighbours": 2, "spins": "parallel", "J_meV": 1.96}, {"pair": "Fe2–Fe2", "distance_Å": 7.62, "neighbours": 2, "spins": "opposed", "J_meV": -2.65}, {"pair": "Fe2–Fe2", "distance_Å": 7.72, "neighbours": 2, "spins": "opposed", "J_meV": -3.09}]}, "structure": {"cell": {"a": 5.62, "b": 5.849, "c": 7.617, "alpha": 89.38, "beta": 89.75, "gamma": 84.58}, "sites": [["Ag", "1a", 0, 0, 0], ["Ag", "1a", 0.4977, 0.4968, 0.4977], ["Ca", "1a", -0.0001, 0.4351, 0.7455], ["Ca", "1a", 0.4824, 0.0615, 0.2452], ["La", "1a", 0.5152, 0.9401, 0.7489], ["La", "1a", 0.9996, 0.5528, 0.2451], ["Fe", "1a", 0.0013, 0.9976, 0.4976], ["Fe", "1a", 0.4992, 0.4911, 0.995], ["O", "1a", 0.0936, 0.0411, 0.7457], ["O", "1a", 0.159, 0.2483, 0.4442], ["O", "1a", 0.2375, 0.3345, 0.0345], ["O", "1a", 0.3096, 0.8008, 0.0491], ["O", "1a", 0.3129, 0.8077, 0.4487], ["O", "1a", 0.3936, 0.5335, 0.75], ["O", "1a", 0.5916, 0.4549, 0.2437], ["O", "1a", 0.6844, 0.1873, 0.9564], ["O", "1a", 0.6967, 0.1942, 0.5465], ["O", "1a", 0.762, 0.6459, 0.9516], ["O", "1a", 0.8534, 0.739, 0.5515], ["O", "1a", 0.8944, 0.9585, 0.2517]], "relaxed_in": "r²SCAN+U (U = 2.5 eV on Fe)", "starting_structure": "a calculated one from the Alexandria database"}, "ground_state": {"method": "r²SCAN+U", "program": "dft", "energy_above_hull_meV_per_atom": 77, "magnetic_order": "antiferromagnetic"}, "notes_on_the_results": {"notes": ["They are fitted to E = −Σ J e·e over pairs of unit vectors, so a positive J favours parallel spins. There are 16 couplings, out to 7.7 Å, which take in those of longer bonds. Of the couplings, 3 are too small to tell from none, and taken as none. The fit misses the energies by 0.80 meV per spin, where those energies span 34 meV per spin. So large a misfit could hide weak couplings that matter, so the results are rough.", "All of one atom's couplings add up to: Fe1 +15.9, Fe2 +23.8 meV. In such a sum each counts as positive where it favours this order. In the model, parallel spins lie 24 meV per spin above this order, with the structure held.", "Cooled in UppASD, the model ends in a spiral or canted state, 0.09 meV per spin below this order. That gain is 0.9% of the cooled state's energy. In that state the Fe1–Fe2 pairs at 5.41 Å that are parallel in this order have a mean cosine of +0.83, and the Fe1–Fe1 pairs at 5.62 Å that are opposed in this order have a mean cosine of −0.32. The gain is under twice what the fit misses its own energies by, so it doesn't show which state is really lower.", "In a classical Monte Carlo (UppASD) the cooled state orders at 41 K, against 80 K in mean field. That state isn't the collinear order that was calculated, but is nearly level with it and has no net moment either, so its temperatures are taken for the crystal's. Couplings that oppose this order cancel 42% of those that favour it. The Monte Carlo's figure is sensitive to errors in that share."]}, "run_times": {"this_property": ["r²SCAN+U single point, 27 runs (spin-polarised): from 31 s (20 atoms, 80 k-points) to 1.9 min (40 atoms, 45 k-points) on 16 vCPUs (AMD EPYC), summing to 32 min.", "UppASD, classical Heisenberg Monte Carlo temperature scan with the model's ground state (4 spins and 26 couplings per cell, supercells of some thousands of spins): 18 s on 16 vCPUs (Intel Xeon).", "Together these used 8.6 vCPU-hours."]}}